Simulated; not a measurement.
{"step": "CH3CH(CH2)CH3* → CH3C(CH2)CH3* + H*", "covered_by": "N*, 12 in the cell, or 8.2 a nm²", "abbreviations": {"CH3CH(CH2)CH3": "isobutyl, C4H9"}, "face": "θ-CuAl₂(001)", "about": "Part of a network of reactions for the thermal atomic layer deposition of CuAl2 on itself. The slab was cut from the crystal at rev-vdW-DF2's lattice (a = 6.044, c = 4.870 Å), and is 7.1 Å thick, with its lowest 55% of atoms held and Al outermost. In rev-vdW-DF2 it had the lowest surface energy of 29 endings of 9 low-index faces that aren't polar, each in its smallest cell, at chemical potentials midway between those of the film's equilibria with its two neighbouring solids. In rev-vdW-DF2's tests of this slab with Cl, CO and an adatom, a finer k-mesh than the energies' moved an energy of adsorption by up to 0.07 eV (5.8%), a wider cell (where the site was the same) by 0.02 eV (1.8%), and more held layers by 0.10 eV (8.0%), where the percentages are of those energies' mean size. The film is taken to be this form of the crystal, though it may grow in another, or be amorphous.", "method": "Plane-wave PAW DFT in our DFT code. rev-vdW-DF2 made the structures and vibrations, from starts that learned potentials proposed, and r²SCAN+rVV10, optB88-vdW and RPBE are single points on those structures. optB88-vdW is close kin to rev-vdW-DF2, so their agreement shows little. RPBE has no dispersion, so it binds large fragments too weakly, to the slab and to each other. A star marks what is adsorbed. Energies are electronic, with no zero-point energy unless they say so. PET-MAD ran with D3 dispersion. The slab is Al64Cu24, with its lowest 48 atoms held, in a cell of 1.46 nm² by 25 Å, with a dipole correction. Its k-mesh is 3×3 for structures and 3×3 for energies, which are extrapolated from a Gaussian smearing of 0.2 eV. Each energy had a search for lower electronic states. rev-vdW-DF2's also tested for a magnet, and the other methods have spin only where it found one. In a bond or a structure the slab's atoms are marked (s) and the layer's (l), and z is from the slab's highest atom under the layer alone. Atoms count as bonded within 1.22 times the sum of their covalent radii plus 0.1 Å, and hollows of different stacking aren't told apart. Wavenumbers are with the slab held still, so by the reduced mass the stretch of a bond to one of its atoms is too low, by up to about half where that atom is much the lighter. The layer is held still too, so the stretch of a heavy atom's bond to one of its light atoms can be several times too low. The layer's copies are spectators, and whatever the equation names is added to them. Every structure has that same count, which stay whole on the slab but are arranged anew, and its energy is taken against the layer alone, as its own search arranged it, which needn't be the lowest way. What is added can squeeze the spectators into the rest of a small cell, which can cost more than on a wide face at this coverage. Only a metal atom that is added, bare or in a complex, may bond to spectators, and not if one of its ligands is their like. Any other bond to one counts as another species, and so as another step. Whether such a layer would form, or last at a process's temperature, isn't tested here. Each reactant and product is at its lowest found, in a cell of its own with the whole layer.", "the_layer_alone_in_rev-vdW-DF2": {"copies_by_their_bonds": {"N to 3 Al": 8, "N to 3 Al and 1 Cu": 4}, "it_rebuilds_the_face": "It moves atoms of the slab by up to about 1.5 Å."}, "search": "The learned potential PET-MAD began 18 scans and 40 guesses with the bonds half made, tried tops in 64 further arrangements of the spectators, and refined the lowest. DFT tried 2 of its lowest paths, and a lower one may exist. Moves between sites, of the spectators too, are taken to be faster than the step.", "known_errors": ["Against 15 barriers of small molecules on Ru, Rh, Ir and NiAl, derived from measurements (three are those of functionals that match molecular beams, one of them RPBE), the mean absolute error was 0.41 eV (46% of the mean size) in rev-vdW-DF2, 0.50 (55%) in r²SCAN+rVV10, 0.35 (39%) in optB88-vdW and 0.16 (18%) in RPBE. On average rev-vdW-DF2 put the 7 from the gas 0.56 eV (77%) too low, the 5 splittings on the surface 0.29 eV (31%) too low and the 3 recombinations 0.28 eV (22%) too high. In rev-vdW-DF2, 29 differences between them of over 0.2 eV (0.87 on average) were 58% off, and 86% had the right sign. So rev-vdW-DF2 missed our pass mark (0.2 eV and 25%, with differences under 50% off and 85% right in sign). RPBE met it. Trends between faces are barely tested. No measured case had a halogen, a precursor or a large ligand, or was on Mo or a silicide.", "That check is of clean faces. Among spectators only two values were checked, water's binding among O on Ru and CO's barrier to burning among O on Rh (with 0.44 of a layer, against the measured 0.5), and the mean absolute error was 0.18 eV (20% of the mean size) in rev-vdW-DF2, 0.33 (37%) in r²SCAN+rVV10, 0.18 (21%) in optB88-vdW and 0.27 (30%) in RPBE. These are too few for a pass.", "A lower arrangement may exist. A fragment that is no step's reactant has seldom had such a start.", "Of 161 random states and tops on covered faces, a search twice as long from another seed found one lower by over 0.1 eV for 29 (18%), by 1.12 eV at most, and only a higher one for 25. It found one for 1 of the 2 that had none.", "In 14 random cases with no spin in the narrower cells, VASP's r²SCAN+rVV10 gave the saddles' heights over their two ends within 0.008 eV of this program's on average (1.0% of their mean size), and 0.04 eV at worst."], "outcome": "The top is a saddle that was converged on DFT's forces, with a negative curvature along its mode. DFT relaxations from its two sides gave the structures before and after it. Those could stop at 0.05 eV/Å, so either may be a shelf and no true minimum.", "top_above_the_reactants_eV": {"covered": {"rev-vdW-DF2": 0.91, "r²SCAN+rVV10": 0.89, "optB88-vdW": 0.87, "RPBE": 1.2, "range": "0.33 eV, 34% of their mean size (0.04 eV without RPBE)"}, "clean": {"rev-vdW-DF2": 0.9, "r²SCAN+rVV10": 0.96, "optB88-vdW": 0.9, "RPBE": 1.03}}, "top_above_the_products_eV": {"covered": {"rev-vdW-DF2": 1.04, "r²SCAN+rVV10": 1.05, "optB88-vdW": 1.15, "RPBE": 0.94, "range": "0.21 eV, 20% of their mean size (0.11 eV without RPBE)"}, "clean": {"rev-vdW-DF2": 0.63, "r²SCAN+rVV10": 0.78, "optB88-vdW": 0.68, "RPBE": 0.49}}, "reaction_energy_eV": {"covered": {"rev-vdW-DF2": -0.13, "r²SCAN+rVV10": -0.16, "optB88-vdW": -0.28, "RPBE": 0.26, "range": "0.54 eV, 260% of their mean size (0.15 eV without RPBE)", "signs": "differ, but only by RPBE's"}, "clean": {"rev-vdW-DF2": 0.27, "r²SCAN+rVV10": 0.19, "optB88-vdW": 0.22, "RPBE": 0.54}}, "rise_of_the_top_from_the_clean_face_eV": {"r²SCAN+rVV10": -0.34, "optB88-vdW": -0.16, "RPBE": 0.3, "signs": "differ, but only by RPBE's"}, "rates": {"about": "By transition-state theory, at kT/h over the highest in free energy of the top and the two sides, with no tunnelling, diffusion or count of equivalent paths. Where two fragments meet, a constant is per site, and is to be multiplied by both coverages. The adsorbate's atoms vibrate harmonically on a rigid slab, with imaginary modes and those under 50 cm⁻¹ raised to that, which understates the entropy of what is loosely bound. They leave out the layer's own vibrations and the entropy of its arrangements.", "°C": [200, 300, 400], "forward": {"rev-vdW-DF2_zero_point_change_to_the_top_eV": -0.16, "rev-vdW-DF2_prefactor_over_the_top_at_300_°C_per_s": "3.3e+12", "log10_rate_constant_per_s": {"rev-vdW-DF2": [4.4, 5.8, 6.9], "r²SCAN+rVV10": [4.6, 6.0, 7.1], "optB88-vdW": [4.8, 6.2, 7.2], "RPBE": [1.3, 3.4, 4.8], "range": [3.5, 2.8, 2.4], "range_without_RPBE": [0.4, 0.4, 0.3]}}, "backward": {"rev-vdW-DF2_zero_point_change_to_the_top_eV": 0.0, "rev-vdW-DF2_prefactor_over_the_top_at_300_°C_per_s": "3.4e+13", "log10_rate_constant_per_s": {"rev-vdW-DF2": [2.3, 4.4, 5.8], "r²SCAN+rVV10": [2.2, 4.3, 5.7], "optB88-vdW": [1.2, 3.4, 5.0], "RPBE": [3.5, 5.3, 6.5], "range": [2.3, 1.9, 1.5], "range_without_RPBE": [1.1, 1.0, 0.8]}}}, "in_rev-vdW-DF2": {"apart": {"CH3CH(CH2)CH3*": "C to 1 Al", "CH3C(CH2)CH3*": "C to 1 Al (×2)", "H*": "H to 2 Al"}, "along_the_path": {"before": {"eV_against_the_top_on_the_structures_mesh": -0.69, "parting_C4–H5_Å": 1.15, "bonded": "C to 1 Al; H to 1 Al"}, "top": {"eV_against_the_top_on_the_structures_mesh": 0.0, "parting_C4–H5_Å": 1.83, "bonded": "C to 1 Al; H to 1 Al"}, "after": {"eV_against_the_top_on_the_structures_mesh": -0.29, "parting_C4–H5_Å": 3.1, "bonded": "H to 1 Al"}}, "at_the_top": {"bonds_to_the_slab_Å": {"C1–Al(s)": [2.15], "H5–Al(s)": [1.64]}, "own_bonds_Å": {"C1–C4": 1.42, "C4–C6": 1.5, "C4–C10": 1.5}, "bader_charge_e": -0.88, "bader_charges_e": {"C1": -0.48, "C4": 0.02, "C6": 0.02, "C10": 0.02}, "work_function_eV": {"the_layer_alone": 4.26, "with_it": 3.68}, "wavenumbers_cm-1": "409i 61 74 113 144 180 225 268 353 392 416 552 691 761 797 862 902 969 1006 1026 1038 1278 1304 1349 1360 1413 1418 1422 1439 1461 1615 2900 2906 2960 2967 2968 3010 3010 3045", "to_the_nearest_spectators_Å": ["H13–N(l) 2.81", "H5–N(l) 2.88", "H5–N(l) 3.03"], "structure_Å": "C1 0.00 0.00 1.64; H2 1.03 -0.24 1.93; H3 -0.29 1.03 1.91; C4 -0.95 -1.00 1.98; H5 -1.63 -1.49 0.35; C6 -2.26 -0.60 2.58; H7 -2.66 0.32 2.13; H8 -2.08 -0.39 3.65; H9 -3.02 -1.40 2.53; C10 -0.47 -2.40 2.26; H11 -1.27 -3.14 2.12; H12 -0.16 -2.44 3.32; H13 0.40 -2.68 1.66; Al(s) 0.57 0.21 -0.42; Al(s) -3.13 -1.79 -0.24; N(l) 2.52 -3.43 -0.02; N(l) -4.12 -0.21 -0.33; N(l) -4.05 -3.30 0.15"}}, "doubts": ["Some of these results are doubtful; see the notes after them."], "notes_on_the_results": {"doubts": ["CH3CH(CH2)CH3*, with the layer, moves an atom of the slab by about 1.97 Å, so it doesn't simply lie on the face as that was cut.", "CH3C(CH2)CH3*, with the layer, moves an atom of the slab by about 1.9 Å, so it doesn't simply lie on the face as that was cut.", "H*, with the layer, moves an atom of the slab by about 1.46 Å, so it doesn't simply lie on the face as that was cut.", "The top, with the layer, moves an atom of the slab by about 1.55 Å, so it doesn't simply lie on the face as that was cut."]}, "run_times": ["a search for a fragment's layers with the learned potential PET-MAD (112 atoms): 2,345 s on 16 vCPUs (AMD EPYC).", "anneals by molecular dynamics, and relaxations with a learned potential, and not DFT (100 atoms): 89 s on one shared H100.", "relaxations with a learned potential, and not DFT (100 atoms): 1 s on one shared H100.", "rev-vdW-DF2 relaxation of a slab in our DFT code, 5 runs (100 atoms): 64 to 177 s each on 16 vCPUs (AMD EPYC).", "rev-vdW-DF2 single point on a slab in our DFT code, with a search for lower electronic states, 4 runs (100 to 113 atoms): 45 to 1,477 s each on 16 vCPUs (AMD EPYC, Intel Xeon).", "a search for a fragment's poses with the learned potential PET-MAD (101 atoms): 1,147 s on 16 vCPUs (AMD EPYC).", "a search for a step's saddles with the learned potential PET-MAD, 2 runs (101 to 113 atoms): 807 to 2,648 s each on 16 vCPUs (AMD EPYC, Intel Xeon).", "a search for a fragment's poses among spectators with the learned potential PET-MAD (113 atoms): 1,142 s on 16 vCPUs (AMD EPYC).", "rev-vdW-DF2 search for a saddle and its ends in our DFT code, with the learned potential PET-MAD choosing the steps (113 atoms): 2,039 s on 16 vCPUs (AMD EPYC).", "r²SCAN+rVV10 single point on a slab in our DFT code, with a search for lower electronic states, 2 runs (100 to 113 atoms): 128 to 142 s each on 16 vCPUs (AMD EPYC).", "optB88-vdW single point on a slab in our DFT code, with a search for lower electronic states, 2 runs (100 to 113 atoms): 52 to 57 s each on 16 vCPUs (AMD EPYC).", "RPBE single point on a slab in our DFT code, with a search for lower electronic states, 2 runs (100 to 113 atoms): 45 to 46 s each on 16 vCPUs (AMD EPYC).", "rev-vdW-DF2 force constants of an adsorbate by finite differences in our DFT code, 3 runs (113 atoms): 609 to 871 s each on 16 vCPUs (AMD EPYC)."]}